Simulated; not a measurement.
{"formula": "Zr2C", "space_group": "P-3m1", "property": "magnetic ground state among collinear orders", "method": {"name": "r²SCAN", "program": "dft", "known_error": "On metals with no moment on V to Ni or in an f shell in our tests, it told rightly whether a magnet has a net moment or is an antiferromagnet in 4 of 7, gave moments to 7 of 18 that have no magnetic order, and made weak magnets' moments several times too large. Its competing phases and elements may have used any of our builds. Put on one zero, their energies agreed within 0.13 meV per atom in nine of ten, but about one magnetic run in fifty ended in another state."}, "notes": ["The moments are spins alone, and a site's is that within a sphere whose radius is about 0.4 of its atom's shortest bond."], "caution": "Some of these results are doubtful; see the notes after them.", "structure": {"cell": {"a": 3.324, "c": 5.458}, "sites": [["Zr", "2d", "1/3", "2/3", 0.2324], ["C", "1a", 0, 0, 0]], "relaxed_in": "r²SCAN", "starting_structure": "a calculated one, made by putting other elements into a structure from the Materials Project or the Crystallography Open Database and relaxing it with the learned potential PET-OMat"}, "values": {"magnetic_order": "antiferromagnetic", "kind_of_order_is_decided_in_this_method": true, "net_moment_μB_per_formula_unit": 0.0, "site_moments_μB": {"Zr": [0.08, -0.08]}, "list_of_orders": [{"order": "the ground state's order", "energy_meV_per_magnetic_atom": -14.7}, {"order": "no moments", "energy_meV_per_magnetic_atom": 0}]}, "ground_state": {"method": "r²SCAN", "program": "dft", "energy_above_hull_meV_per_atom": 45}, "notes_on_the_results": {"notes": ["By their coarse meshes of k-points, the list's energies can be several meV off.", "The crystal lies 45 meV per atom above another structure of this formula, one built by analogy with a form of Ti₂C, in space group Fd-3m.", "Spins are opposed in all of the Zr–Zr pairs at 3.18 Å and in none at 3.32 Å. The spins form alternating (001) layers, 2.5 to 2.9 Å apart. Only some starts reach its moments, and DFT often gives such a metal moments that the real one lacks, so this one's may not be real.", "This is the lowest state found from eight collinear starts. The list's distances and energies, per Zr, are from rougher runs with fewer k-points, on the structure relaxed from parallel spins. With the two compared states relaxed and with the full k-points, this state lies 13.1 meV per Zr below the state without moments. The list leaves out further states, from −9.5 up."]}}